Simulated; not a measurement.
{"formula": "Fe2Pd9In", "space_group": "P4/mmm", "property": "magnetic ground state among collinear orders", "method": {"name": "r²SCAN", "program": "dft", "known_error": "On metals of V to Ni other than oxides and halides in our tests, it told rightly whether a magnet has a net moment or is an antiferromagnet in 82 of 96, made strong magnets' net moments 14% too large on average, and gave moments to 13 of 22 that have no magnetic order. Its competing phases and elements may have used any of our builds. Put on one zero, their energies agreed within 0.13 meV per atom in nine of ten, but about one magnetic run in fifty ended in another state."}, "notes": ["The moments are spins alone, and a site's is that within a sphere whose radius is about 0.4 of its atom's shortest bond.", "A label such as Pd1 counts that element's sites, in the structure's order.", "Moments that are too large can reverse the polarisation's sign, as they do in iron.", "r²SCAN puts the magnetic metals Cr, Fe and Co too low in energy beside many of their compounds, so one that has been made can seem unstable, most of all where that element is among its competing phases.", "In our tests r²SCAN made most magnetic metals' net moments too large, a few by over half. A weak moment can be several times too large, and even a large one may not be real."], "caution": "Some of these results are doubtful; see the notes after them.", "structure": {"cell": {"a": 3.911, "c": 11.693}, "sites": [["Fe", "2g", 0, 0, 0.3356], ["Pd", "1c", 0.5, 0.5, 0], ["Pd", "2e", 0, 0.5, 0.5], ["Pd", "2h", 0.5, 0.5, 0.3385], ["Pd", "4i", 0, 0.5, 0.1774], ["In", "1a", 0, 0, 0]], "relaxed_in": "r²SCAN", "starting_structure": "a calculated one from the Alexandria database"}, "values": {"magnetic_order": "ferromagnetic", "kind_of_order_is_decided_in_this_method": true, "net_moment_μB_per_formula_unit": 8.91, "magnetisation_T": 0.58, "site_moments_μB": {"Fe": 3.55, "Pd1": 0.06, "Pd2": 0.33, "Pd3": 0.32, "Pd4": 0.22}, "spin_polarisation_at_fermi_level_percent": -36, "list_of_orders": [{"order": "parallel spins", "energy_meV_per_magnetic_atom": 0}, {"order": "spins opposed in none of the Fe–Fe pairs at 3.83 Å, none at 3.92 Å and all at 7.82 Å", "energy_meV_per_magnetic_atom": 19.4}, {"order": "spins opposed in all of the Fe–Fe pairs at 3.83 Å, none at 3.92 Å and none at 7.82 Å", "energy_meV_per_magnetic_atom": 58}, {"order": "spins opposed in all of the Fe–Fe pairs at 3.83 Å, none at 3.92 Å and all at 7.82 Å", "energy_meV_per_magnetic_atom": 75}]}, "ground_state": {"method": "r²SCAN", "program": "dft", "energy_above_hull_meV_per_atom": 12}, "notes_on_the_results": {"notes": ["By their coarse meshes of k-points, the list's energies can be several meV off.", "The polarisation is averaged over about 0.1 eV, and is negative since it favours the minority spin.", "This is the lowest state found from 15 collinear starts. The list's distances and energies, per Fe, are from rougher runs with fewer k-points, on the structure relaxed from parallel spins. With the full k-points, and relaxed only where that promised a gain, the best other state lies 14.3 meV per Fe higher. The list leaves out further states, from +76 up."]}}